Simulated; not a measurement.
{"formula": "Cs2Al2O(PO4)2", "space_group": "P-1", "property": "electric field gradients and quadrupole couplings", "method": {"name": "r²SCAN", "program": "dft", "known_error": "In our tests on 74 crystals, 83 quadrupole couplings of various elements lay typically 10% from the measured ones, and within 25% four times in five, though small ones can be far off."}, "notes": ["The gradients are for atoms at rest. Vzz is the tensor's principal value of largest size. A coupling is the size of eQVzz/h, for the isotope's tabulated quadrupole moment Q (Stone, IAEA, INDC(NDS)-0833, 2021). A site's number counts its element's sites in the structure's order.", "The remaining notes are on the crystal's structure and ground state.", "The gap in r²SCAN is typically 20 to 30% too narrow, by our tests."], "values": {"sites": {"Cs": {"Vzz_1e21_V_per_m2": 7.08, "asymmetry": 0.65, "isotope": "133Cs", "quadrupole_coupling_size_MHz": 0.587, "highest_NQR_line_MHz": 0.12}, "Al": {"Vzz_1e21_V_per_m2": -2.42, "asymmetry": 0.07, "Vzz_axis": "towards a neighbouring O", "isotope": "27Al", "quadrupole_coupling_size_MHz": 8.56, "highest_NQR_line_MHz": 2.57}, "P": {"Vzz_1e21_V_per_m2": -4.38, "asymmetry": 0.12}, "O1": {"Vzz_1e21_V_per_m2": 4.17, "asymmetry": 0.13, "isotope": "17O", "quadrupole_coupling_size_MHz": 2.58, "highest_NQR_line_MHz": 0.771}, "O2": {"Vzz_1e21_V_per_m2": 9.65, "asymmetry": 0.2, "isotope": "17O", "quadrupole_coupling_size_MHz": 5.97, "highest_NQR_line_MHz": 1.78}, "O3": {"Vzz_1e21_V_per_m2": 9.75, "asymmetry": 0.15, "isotope": "17O", "quadrupole_coupling_size_MHz": 6.04, "highest_NQR_line_MHz": 1.8}, "O4": {"Vzz_1e21_V_per_m2": 7.66, "asymmetry": 0.04, "isotope": "17O", "quadrupole_coupling_size_MHz": 4.74, "highest_NQR_line_MHz": 1.42}, "O5": {"Vzz_1e21_V_per_m2": 9.65, "asymmetry": 0.21, "isotope": "17O", "quadrupole_coupling_size_MHz": 5.98, "highest_NQR_line_MHz": 1.78}}}, "structure": {"cell": {"a": 4.928, "b": 7.148, "c": 8.073, "alpha": 96.43, "beta": 106.9, "gamma": 108.73}, "sites": [["Cs", "2i", 0.2278, 0.7983, 0.6504], ["Al", "2i", 0.1525, 0.2362, 0.969], ["P", "2i", 0.384, 0.6488, 0.2256], ["O", "1a", 0, 0, 0], ["O", "2i", 0.0893, 0.696, 0.2002], ["O", "2i", 0.2804, 0.4143, 0.1724], ["O", "2i", 0.4001, 0.2643, 0.5876], ["O", "2i", 0.4805, 0.2605, 0.9125]], "relaxed_in": "r²SCAN", "starting_structure": "a calculated one from the Materials Project"}, "ground_state": {"method": "r²SCAN", "program": "dft", "energy_above_hull_meV_per_atom": 0, "magnetic_order": "none"}, "notes_on_the_results": {"notes": ["By Löwdin's projections, Al's p orbital along the axis of Vzz holds 0.39 electrons, and the two across it 0.39 each on average. These counts move charge from anions to cations, so they compare only between sites with like neighbours, and to about 0.03 electron. In our tests an imbalance of under 0.2 electron followed the gradient poorly."]}, "run_times": {"this_property": ["r²SCAN single point with electric field gradients (15 atoms, 168 k-points): 8 s on 16 vCPUs (AMD EPYC).", "r²SCAN single point (15 atoms, 168 k-points): 12 s on 16 vCPUs (AMD EPYC).", "Together these used 5.3 vCPU-minutes."]}}